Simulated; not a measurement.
{"formula": "ScHfFe2", "space_group": "P4/mmm", "property": "orbital make-up of the electronic states", "method": {"name": "r²SCAN, with Löwdin's projections of the states", "program": "our DFT code", "known_error": "In our tests on 61 crystals, our DFT code and VASP agreed within 0.05 eV on a centre and 1 point on a share nine times in ten, but another choice of orbitals often changes a share by 10 to 60% of itself, and typically moves a centre by 0.1 eV, or by 0.3 for an early metal's d and 0.7 for a metal's p."}, "notes": ["Our DFT code projects the states on free atoms' orbitals, made orthogonal by Löwdin's method, and our own script averages over energy, so counts and shares are approximate.", "A shell's centre is the mean energy of the middle 80% of its filled states, over all its element's atoms, and its marks are the means around their 10% and 90% points. Its count includes its share of the bonds, so a formally empty shell has one too.", "Energies are from the Fermi level, and states are counted down to −12 eV, or −17 for Sc 3d and Hf 5d. A shell may have gaps between its marks, so its centre is a mean and needn't be a level. Weight in a distant band can pull a mark far out, and the centre too.", "Densities of states are of both spins, and are converged to about 5%, except beside narrow peaks and in dips. Those at the Fermi level are averaged over about 0.1 eV, so beside a steep edge they take in its tail.", "The rest of the states lies in shells that aren't named, such as most elements' outer s, or in no orbital, as between the atoms. Most metals' empty p shells aren't projected on, so their neighbours' counts and shares take in part of that weight.", "The d shell of Sc is wide enough to take in part of the neighbours' states, so its weight in the filled states and at the Fermi level can be too high.", "These states are calculated without spin–orbit coupling, which would split Hf 5d.", "The remaining notes are on the crystal's structure and ground state.", "r²SCAN puts the magnetic metals Cr, Fe and Co too low in energy beside many of their compounds, so one that has been made can seem unstable, most of all where that element is among its competing phases.", "r²SCAN can give a metal moments that are too large, or that the real one lacks, and can choose the wrong order."], "caution": "The crystal's structure or ground state is in some doubt; see the notes after the results.", "structure": {"cell": {"a": 3.227, "c": 6.271}, "sites": [["Sc", "1a", 0, 0, 0], ["Hf", "1b", 0, 0, 0.5], ["Fe", "2h", 0.5, 0.5, 0.2687]], "relaxed_in": "r²SCAN", "starting_structure": "a calculated one from the Alexandria database"}, "values": {"filled_shells": {"Sc 3d": {"electrons_per_atom": 1.9, "centre_eV": -1.67, "lower_mark_eV": -3.5, "upper_mark_eV": -0.5}, "Hf 5d": {"electrons_per_atom": 3.3, "centre_eV": -2.25, "lower_mark_eV": -4.0, "upper_mark_eV": -0.7}, "Fe 3d": {"electrons_per_atom": 6.8, "centre_eV": -1.99, "lower_mark_eV": -3.3, "upper_mark_eV": -0.6}}, "states_at_the_fermi_level_per_eV_per_atom": 0.76, "mean_states_per_eV_per_atom_in_ranges_from_the_fermi_level": {"−1.5 to 0 eV": 1.31, "−0.3 to 0 eV": 0.72, "0 to 0.3 eV": 0.9, "0 to 1.5 eV": 0.82}, "shares_at_the_fermi_level_percent": {"Fe 3d": 59, "Sc 3d": 13, "Hf 5d": 12, "the rest": 15}, "states_at_the_fermi_level_per_eV_per_atom_of_its_element": {"Sc 3d": 0.41, "Hf 5d": 0.37, "Fe 3d": 0.91}}, "ground_state": {"method": "r²SCAN", "program": "our DFT code", "energy_above_hull_meV_per_atom": 197, "magnetic_order": "antiferromagnetic"}, "notes_on_the_results": {"notes": ["Within 1.5 eV of the Fermi level the density of states, per eV and atom and averaged over about 0.1 eV, is highest (2.01) at −1.10 eV. It stays above half of that from −1.63 to −0.38 eV, which reaches beyond those 1.5 eV. Within 1.5 eV of the Fermi level it is lowest (0.58) at the upper end of that range.", "The remaining notes are on the crystal's structure and ground state.", "In its magnetic order, a distortion strains the crystal by up to 2.2%, which is averaged out in the structure that is given."]}, "run_times": {"this_property": ["Our DFT code, r²SCAN single point with density of states (8 atoms, 396 k-points, 2,420-point k-mesh for the density of states, spin-polarised): 50 s on 16 vCPUs (Intel Xeon)."]}}